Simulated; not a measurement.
{"material": "amorphous SiO₂/largely crystalline HfO₂ with an oxide layer of 75% Nb and 25% Sc", "family": "dipole layers between amorphous silica and largely crystalline hafnia", "design": {"dopant": "Sc", "codopant": "Nb", "share": 75}, "added_cations_1e14_per_cm2": {"Nb": 5.44, "Sc": 1.81}, "method": "Learned potentials made this structure. NEP89 quenched the two films, and PET-MAD relaxed them, and then, with every mass set to 25 u, melted the middle of the stack at 5000 K, held it at 3200 K for 4.5 ps, cooled it to 1400 K in 9 ps and then to 100 K, and relaxed it. r²SCAN at 500 eV (PAW, Γ point, dipole correction) then relaxed it for up to 12 steps, towards 0.12 eV/Å. Atoms tagged 0 stayed where the potentials put them, and those tagged 2 moved as one body. The undoped stacks' and crystalline oxides' values were calculated beforehand in the DFT code, with the same PAW files. A threshold shift is the vacuum step of a blank, which is the same stack with a layer of HfO₂, less this stack's.", "check_against_measurements": "This method missed its check: for six elements, differences between mean shifts were 0.32 V off, where 0.25 was allowed and predicting no change gives 0.44. That supports a large change's direction, and not its size. The other quantities are unchecked. No measured shift was compared for Nb. Measured with Sc alone, in other stacks: −0.05 V for a whole film of its oxide, with fixed charge taken out (Adachi et al., ECS Transactions 11(4), 157, 2007).", "limits": "There is no silicon channel, gate metal or fixed charge, and the layer was put at the interface by hand. The potentials have no explicit long-range electrostatics. PET-MAD's energies favour large dipoles more than r²SCAN's do, so it probably exaggerates differences between layers. The slab's free faces can set its gap. The melt's height is fixed by an assumed volume for each oxide, which the added thickness mostly repeats.", "note": "This is one small glass. Its step scatters from glass to glass by 0.6 to 1.2 V, depending on the layer, so only the mean of many is a prediction. A state's shares are as the DFT code divides it among the atoms, and another division would give other shares.", "zero_of_the_shifts": "The blank only adds HfO₂ to HfO₂, which should shift nothing, yet its vacuum step lies 0.26 ± 0.05 V from that of the stack with no layer, for an unknown cause. So the zero of these shifts is unsure by about that much, and those from the blank were mostly more negative than the measured ones. This layer's mean shift is negative from the blank and positive from the stack with no layer, so the calculation doesn't show which way it moves a threshold.", "threshold_shift_of_all_cells_V": {"mean": -0.205, "standard_error": 0.066, "cells": 126, "mean_from_the_stack_with_no_layer": 0.056}, "r2SCAN": {"vacuum_step_hafnia_less_silica_eV": -0.61, "slab_gap_eV": 2.423, "highest_filled_state_shares": {"O": 0.96, "Si": 0.0, "Hf": 0.04, "Nb": 0.0, "Sc": 0.0}, "lowest_empty_state_shares": {"O": 0.31, "Si": 0.0, "Hf": 0.02, "Nb": 0.66, "Sc": 0.0}, "threshold_shift_V": 0.062, "largest_force_left_eV_per_angstrom": 0.098, "dopants": {"Nb": {"effective_coordination_number": 4.91, "oxygen_bond_angstrom": 1.932, "share_of_its_oxygens_on_Si": 0.38, "share_of_its_oxygens_on_Hf": 0.46}, "Sc": {"effective_coordination_number": 4.79, "oxygen_bond_angstrom": 2.051, "share_of_its_oxygens_on_Si": 0.4, "share_of_its_oxygens_on_Hf": 0.7}}, "Si_O_Si_bridges": 41, "oxygens_on_one_Si": 14, "O_O_bonds": 0}, "structure_from_the_learned_potentials": {"cell_angstrom": [10.5, 10.5, 30.0], "elements": "O O Si Si O O O O O Si O O O Si Si Si O O Si O Si O O Si O Si O Si O O O O O O O Si Si O Si O Si Si Si O O O Si Si O Si O O O O Si O O Si O O O O O O Si O O O O O Si O Hf O O O O Hf Hf Hf O O O O O Hf O Hf O Hf O O O O Hf Hf O O Hf O O O Hf Hf Hf O O O O Hf O O Hf O O Hf Hf O O O O O O O O Hf O Hf O O O O Hf O O O Hf Hf O Hf O O Hf O O O Nb O O O O Nb O O Nb Nb O Sc O Nb O O O Sc Nb O O O O O", "tags": "01011100010100111110101100111011011000000010000101000001101110110101001122121222111121212111222212121112122211222112112212211112111212212221121211111111111111111111111111", "positions_angstrom": [[4.548, 9.423, 6.518], [9.585, 3.635, 9.675], [1.286, 8.733, 9.127], [2.439, 1.695, 9.44], [4.477, 2.075, 11.87], [3.241, 0.48, 10.184], [8.358, 1.677, 8.689], [8.595, 7.397, 7.982], [8.01, 4.345, 7.794], [4.114, 5.951, 10.435], [7.079, 8.586, 6.029], [7.88, 9.339, 14.725], [4.397, 6.359, 8.905], [4.321, 5.8, 7.409], [6.009, 6.995, 12.594], [1.952, 1.189, 14.744], [8.823, 8.708, 10.205], [8.405, 4.192, 12.106], [9.432, 4.662, 10.909], [0.946, 1.65, 8.671], [9.365, 7.364, 9.406], [2.76, 8.645, 8.44], [5.992, 1.089, 9.985], [3.585, 3.34, 11.45], [8.089, 6.135, 5.803], [7.242, 4.876, 6.449], [7.342, 7.727, 12.105], [4.693, 0.767, 10.902], [0.725, 2.227, 14.347], [6.336, 0.711, 5.547], [6.353, 5.522, 13.142], [5.005, 6.916, 11.355], [6.229, 2.314, 7.586], [8.827, 6.136, 13.812], [2.822, 4.113, 12.645], [0.662, 1.818, 7.06], [0.393, 9.435, 6.453], [3.767, 2.085, 8.52], [6.037, 2.273, 5.988], [2.039, 2.406, 6.484], [8.977, 3.139, 8.258], [6.831, 1.205, 8.587], [7.396, 0.099, 13.811], [0.237, 0.528, 6.154], [6.647, 10.227, 7.966], [4.456, 2.57, 5.848], [3.451, 2.866, 7.103], [8.37, 8.899, 11.735], [1.895, 8.942, 6.011], [1.788, 5.264, 12.114], [9.952, 2.892, 6.975], [6.951, 3.549, 5.477], [3.434, 4.455, 7.385], [9.718, 8.455, 5.86], [8.378, 7.651, 6.395], [2.566, 6.086, 10.935], [2.316, 2.878, 10.523], [3.227, 8.516, 6.866], [7.67, 10.3, 12.229], [0.386, 4.756, 11.568], [8.414, 1.298, 14.279], [3.613, 6.975, 6.538], [4.526, 4.391, 10.643], [1.442, 6.116, 13.429], [6.135, 9.835, 6.468], [8.926, 6.081, 10.296], [0.512, 7.299, 9.304], [5.385, 7.922, 13.795], [0.296, 9.447, 8.066], [5.799, 5.492, 6.843], [7.837, 4.919, 13.462], [1.256, 9.361, 10.609], [1.518, 0.115, 22.994], [5.353, 8.869, 22.514], [7.064, 7.451, 20.944], [0.15, 0.119, 24.466], [1.964, 9.226, 18.433], [9.355, 1.865, 24.094], [1.517, 7.115, 22.992], [9.355, 8.863, 24.096], [3.85, 6.994, 20.587], [5.731, 9.913, 16.773], [7.169, 8.79, 18.831], [2.89, 8.237, 12.95], [5.398, 7.118, 24.472], [2.552, 8.603, 20.371], [8.21, 0.115, 24.522], [0.366, 5.239, 20.349], [2.63, 1.865, 22.71], [7.642, 4.808, 19.721], [1.909, 4.053, 20.824], [1.33, 1.607, 18.683], [0.151, 7.118, 24.467], [8.21, 3.616, 24.521], [4.102, 8.864, 24.097], [6.767, 7.115, 22.998], [8.551, 7.757, 16.49], [0.103, 5.371, 22.509], [0.294, 10.477, 18.216], [7.878, 1.865, 22.71], [1.274, 7.117, 20.872], [5.841, 0.425, 14.216], [3.895, 4.789, 20.543], [1.518, 3.615, 22.993], [3.813, 9.08, 17.369], [8.209, 7.114, 24.523], [5.398, 0.117, 24.471], [7.879, 5.366, 22.709], [2.851, 7.463, 16.496], [3.055, 1.345, 19.487], [7.881, 8.864, 22.71], [5.399, 3.617, 24.473], [4.102, 5.365, 24.099], [3.855, 0.798, 17.658], [6.905, 3.404, 20.954], [4.103, 1.864, 24.099], [5.566, 7.591, 19.666], [9.044, 6.31, 19.89], [0.103, 8.87, 22.51], [5.352, 5.37, 22.515], [2.214, 0.044, 20.842], [0.15, 3.616, 24.465], [2.957, 3.616, 24.521], [4.305, 9.244, 19.411], [6.274, 2.161, 16.377], [8.342, 1.971, 20.467], [9.324, 3.041, 16.489], [6.767, 0.114, 22.999], [9.511, 0.45, 19.728], [9.44, 3.706, 20.346], [8.055, 5.332, 17.687], [2.958, 0.115, 24.521], [9.327, 7.806, 14.633], [0.103, 1.87, 22.508], [2.631, 8.866, 22.706], [7.581, 2.975, 18.564], [9.354, 5.365, 24.095], [6.766, 3.616, 22.998], [5.351, 1.87, 22.515], [9.615, 6.754, 17.958], [2.217, 0.221, 13.455], [2.957, 7.115, 24.52], [8.4, 9.029, 20.363], [2.63, 5.366, 22.708], [7.64, 4.053, 14.827], [3.344, 5.095, 18.552], [9.806, 1.625, 15.509], [5.742, 5.507, 19.609], [5.001, 7.363, 17.657], [0.681, 5.73, 18.476], [2.903, 5.157, 15.643], [1.635, 6.626, 15.229], [9.839, 8.634, 18.798], [4.85, 9.998, 11.886], [4.069, 5.701, 17.032], [4.902, 1.022, 16.001], [7.316, 0.16, 20.897], [7.645, 9.432, 16.956], [9.673, 8.734, 12.707], [4.157, 9.354, 13.542], [4.107, 2.898, 20.006], [3.707, 9.776, 15.382], [1.059, 0.567, 16.034], [1.186, 9.199, 12.546], [7.376, 3.788, 16.734], [5.627, 4.698, 16.692], [0.784, 8.345, 14.662], [0.024, 6.272, 15.986], [9.222, 0.27, 16.865], [3.368, 1.876, 15.173]]}, "structure_after_r2SCAN": {"cell_angstrom": [10.5, 10.5, 30.0], "elements": "O O Si Si O O O O O Si O O O Si Si Si O O Si O Si O O Si O Si O Si O O O O O O O Si Si O Si O Si Si Si O O O Si Si O Si O O O O Si O O Si O O O O O O Si O O O O O Si O Hf O O O O Hf Hf Hf O O O O O Hf O Hf O Hf O O O O Hf Hf O O Hf O O O Hf Hf Hf O O O O Hf O O Hf O O Hf Hf O O O O O O O O Hf O Hf O O O O Hf O O O Hf Hf O Hf O O Hf O O O Nb O O O O Nb O O Nb Nb O Sc O Nb O O O Sc Nb O O O O O", "tags": "01011100010100111110101100111011011000000010000101000001101110110101001122121222111121212111222212121112122211222112112212211112111212212221121211111111111111111111111111", "positions_angstrom": [[4.548, 9.423, 6.518], [9.62, 3.653, 9.649], [1.286, 8.733, 9.127], [2.439, 1.733, 9.453], [4.476, 2.167, 11.87], [3.241, 0.542, 10.236], [8.358, 1.677, 8.689], [8.595, 7.397, 7.982], [8.01, 4.345, 7.794], [4.226, 6.044, 10.466], [7.079, 8.586, 6.029], [8.234, 9.458, 14.662], [4.397, 6.359, 8.905], [4.321, 5.8, 7.409], [6.246, 7.089, 12.568], [2.368, 1.321, 14.676], [8.938, 8.78, 10.14], [8.58, 4.244, 12.105], [9.51, 4.721, 10.852], [0.946, 1.65, 8.671], [9.378, 7.385, 9.391], [2.76, 8.645, 8.44], [5.996, 1.141, 9.985], [3.581, 3.435, 11.448], [8.089, 6.135, 5.803], [7.242, 4.876, 6.449], [7.555, 7.831, 12.051], [4.704, 0.856, 10.918], [1.125, 2.313, 14.229], [6.336, 0.711, 5.547], [6.6, 5.636, 13.155], [5.197, 6.974, 11.354], [6.229, 2.314, 7.586], [9.086, 6.249, 13.772], [2.814, 4.258, 12.607], [0.662, 1.818, 7.06], [0.393, 9.435, 6.453], [3.767, 2.085, 8.52], [6.037, 2.273, 5.988], [2.039, 2.406, 6.484], [8.977, 3.139, 8.258], [6.831, 1.205, 8.587], [7.745, 0.229, 13.766], [0.237, 0.528, 6.154], [6.647, 10.227, 7.966], [4.456, 2.57, 5.848], [3.451, 2.866, 7.103], [8.605, 8.987, 11.697], [1.895, 8.942, 6.011], [1.834, 5.45, 12.063], [9.952, 2.892, 6.975], [6.951, 3.549, 5.477], [3.434, 4.455, 7.385], [9.718, 8.455, 5.86], [8.378, 7.651, 6.395], [2.702, 6.299, 10.97], [2.336, 2.952, 10.497], [3.227, 8.516, 6.866], [7.948, 10.407, 12.178], [0.496, 4.922, 11.399], [8.787, 1.412, 14.215], [3.613, 6.975, 6.538], [4.564, 4.47, 10.677], [1.444, 6.372, 13.311], [6.135, 9.835, 6.468], [8.906, 6.105, 10.257], [0.512, 7.299, 9.304], [5.698, 8.058, 13.778], [0.296, 9.447, 8.066], [5.799, 5.492, 6.843], [8.092, 5.034, 13.452], [1.368, 9.337, 10.611], [2.17, 0.262, 22.857], [6.005, 9.016, 22.377], [7.698, 7.544, 20.796], [0.801, 0.266, 24.329], [2.52, 9.437, 18.375], [10.007, 2.011, 23.957], [2.169, 7.262, 22.855], [10.007, 9.01, 23.959], [4.475, 7.186, 20.534], [6.194, 10.167, 16.701], [7.729, 8.99, 18.747], [3.162, 8.22, 13.365], [6.05, 7.265, 24.336], [3.152, 8.787, 20.294], [8.862, 0.261, 24.385], [0.987, 5.373, 20.192], [3.282, 2.012, 22.573], [8.242, 5.074, 19.711], [2.529, 4.168, 20.682], [1.831, 1.817, 18.603], [0.802, 7.264, 24.33], [8.861, 3.762, 24.384], [4.754, 9.01, 23.96], [7.418, 7.262, 22.862], [8.967, 7.897, 16.444], [0.754, 5.518, 22.372], [0.852, 10.668, 18.083], [8.53, 2.012, 22.573], [1.922, 7.243, 20.725], [6.189, 0.57, 14.15], [4.52, 5.001, 20.425], [2.169, 3.762, 22.856], [4.34, 9.3, 17.347], [8.861, 7.261, 24.386], [6.05, 0.264, 24.334], [8.53, 5.513, 22.572], [3.342, 7.751, 16.389], [3.54, 1.654, 19.463], [8.532, 9.011, 22.573], [6.05, 3.764, 24.336], [4.754, 5.511, 23.962], [4.339, 1.057, 17.646], [7.502, 3.591, 20.835], [4.755, 2.01, 23.962], [6.155, 7.773, 19.567], [9.716, 6.509, 19.81], [0.755, 9.016, 22.373], [6.004, 5.516, 22.378], [2.783, 0.237, 20.742], [0.801, 3.763, 24.328], [3.609, 3.763, 24.384], [4.888, 9.418, 19.345], [6.68, 2.408, 16.356], [8.894, 2.154, 20.302], [9.756, 3.22, 16.375], [7.419, 0.261, 22.862], [10.069, 0.604, 19.605], [10.019, 3.878, 20.216], [8.608, 5.515, 17.664], [3.61, 0.261, 24.384], [9.686, 7.908, 14.576], [0.754, 2.017, 22.371], [3.283, 9.012, 22.569], [8.1, 3.153, 18.491], [10.006, 5.512, 23.958], [7.418, 3.762, 22.862], [6.003, 2.017, 22.378], [10.192, 6.931, 17.841], [2.613, 0.286, 13.42], [3.609, 7.262, 24.383], [9.014, 9.214, 20.229], [3.282, 5.512, 22.571], [7.998, 4.155, 14.8], [3.894, 5.372, 18.417], [10.204, 1.778, 15.416], [6.322, 5.692, 19.488], [5.521, 7.583, 17.557], [1.228, 5.825, 18.307], [3.384, 5.531, 15.382], [2.167, 7.01, 14.999], [10.425, 8.807, 18.658], [4.937, 10.075, 11.881], [4.546, 5.979, 16.869], [5.316, 1.276, 15.969], [7.905, 0.323, 20.772], [8.103, 9.607, 16.856], [9.936, 8.787, 12.614], [4.474, 9.499, 13.622], [4.759, 3.141, 19.849], [4.108, 10.049, 15.398], [1.506, 0.756, 15.993], [1.477, 9.224, 12.568], [7.835, 3.994, 16.724], [6.123, 4.992, 16.617], [1.036, 8.713, 14.6], [0.591, 6.618, 15.872], [9.682, 0.441, 16.779], [3.772, 2.06, 15.075]]}, "run_times": ["melt and quench of 2 cells with the learned potential PET-MAD, 64 runs (170 atoms): 2,147 to 6,907 s each on 4 vCPUs (AMD EPYC, Intel Xeon).", "r²SCAN relaxation, 126 runs (170 atoms): 148 to 974 s each on 16 vCPUs (AMD EPYC, Intel Xeon).", "HSE06 single point, 4 runs (170 atoms): 543 to 800 s each on 16 vCPUs (AMD EPYC, Intel Xeon)."]}